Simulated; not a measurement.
{"formula": "ZrRhSi", "space_group": "P-62m", "property": "relaxed structure and formation energy", "method": {"name": "r²SCAN", "program": "dft", "known_error": "On alloys and other crystals with few anions or none in our tests, it missed measured formation enthalpies by 0.05 eV per atom and volumes by 1.5% on average. Its competing phases and elements may have used any of our builds. Put on one zero, their energies agreed within 0.13 meV per atom in nine of ten, but about one magnetic run in fifty ended in another state."}, "notes": ["A learned potential took the relaxation's first steps, and DFT finished it. No distortion of lower symmetry was looked for, except any that an order of spins or orbitals brings, so the crystal may be unstable against one.", "The hull is built from a list of measured and predicted phases of these elements, in the same method. Most of those were relaxed by a learned potential and then loosely by DFT, which in a few left the potential's cell as it was.", "In our tests the cohesive energies of 22 transition metals missed by 0.4 eV per atom on average, and a compound carries its elements' errors in proportion.", "The states at the Fermi level are averaged over about 0.1 eV.", "A label such as Si1 counts that element's sites, in the structure's order.", "The formation energy is relative to ω-Zr (lower in r²SCAN than its usual form), fcc Rh and diamond Si."], "values": {"formation_energy_eV_per_atom": -1.12, "energy_above_hull_meV_per_atom": 38, "cohesive_energy_eV_per_atom": 6.39, "band_gap_eV": 0.0, "states_at_fermi_level_per_eV_per_atom": 0.64, "unenhanced_sommerfeld_coefficient_mJ_per_K2_per_mol_of_atoms": 1.51, "density_g_per_cm3": 7.71, "volume_Å3_per_atom": 15.95, "magnetic_order": "none", "dimensions_of_bonding": 3, "is_polar": false, "nearest_neighbours_Å": {"Rh–Si": 2.49, "Zr–Si": 2.76}, "neighbours": {"Zr": "5 Si (4 at 2.76 and 1 at 2.77 Å), 6 Rh (2 at 2.89 and 4 at 3.11 Å) and 4 Zr at 3.35 Å", "Rh": "4 Si (2 at 2.49 and 2 at 2.53 Å), 2 Rh at 2.77 Å and 6 Zr (2 at 2.89 and 4 at 3.11 Å)", "Si1": "6 Rh at 2.53 Å and 3 Zr at 2.77 Å", "Si2": "3 Rh at 2.49 Å and 6 Zr at 2.76 Å"}, "shortest_distances_of_other_pairs_Å": {"Si–Si": 3.75}, "lowest_mixture_of_other_formulas": [{"formula": "Zr3Rh2Si3", "space_group": "Cmcm", "share_of_atoms": 0.627, "formation_energy_eV_per_atom": -1.098, "structure_is_by_analogy": true}, {"formula": "Zr3Rh4Si4", "space_group": "Immm", "share_of_atoms": 0.216, "formation_energy_eV_per_atom": -1.097, "structure_is_from": "Alexandria"}, {"formula": "Zr2Rh5Si", "space_group": "Pbam", "share_of_atoms": 0.157, "formation_energy_eV_per_atom": -0.973, "structure_is_by_analogy": true}], "energy_above_that_mixture_meV_per_atom": -42}, "measured": ["Measured on ZrRhSi (Co2P type, Pnma): band gap 0 eV (a metal, no gap)."], "structure": {"cell": {"a": 6.491, "c": 3.934}, "sites": [["Zr", "3f", 0.4266, 0, 0], ["Rh", "3g", 0.7537, 0, 0.5], ["Si", "1a", 0, 0, 0], ["Si", "2d", "1/3", "2/3", 0.5]], "relaxed_in": "r²SCAN", "before_relaxation": {"source": "a calculated one from the Alexandria database", "space_group": "P-62m", "cell": {"a": 6.542, "c": 3.934}, "sites": [["Zr", "3f", 0.4241, 0, 0], ["Rh", "3g", 0.7534, 0, 0.5], ["Si", "1a", 0, 0, 0], ["Si", "2d", "1/3", "2/3", 0.5]]}}, "notes_on_the_results": {"notes": ["The crystal lies 38 meV per atom above another structure of this formula, one built by analogy with a form of ZrIrSi, in space group Pnma. That structure has a formation energy of −1.159 eV per atom and 16.0 Å³ per atom, and is listed with 12 atoms in its primitive cell. On its own mesh of k-points, that structure's gap is zero in r²SCAN.", "No lower state came from starting with parallel or opposed spins."]}, "run_times": {"relaxation_and_ground_state": ["The learned potential PET-MAD, first guess at the structure, which DFT may not use (9 atoms): 13 s on 4 vCPUs (AMD EPYC).", "r²SCAN single point, 9 runs: from 9 s (9 atoms, 324 k-points, light settings) to 79 s (18 atoms, 180 k-points, spin-polarised, light settings) on 4 vCPUs, summing to 4.6 min.", "r²SCAN single point, 3 runs (18 atoms, spin-polarised, light settings): from 23 s (162 k-points) to 43 s (180 k-points) on 16 vCPUs (Intel Xeon), summing to 99 s.", "r²SCAN relaxation (9 atoms, 360 k-points, 6 steps): 20 s on 4 vCPUs (AMD EPYC).", "r²SCAN single point with band energies (9 atoms, 360 k-points, bands at 144 k-points): 17 s on 4 vCPUs (AMD EPYC).", "Together these used 48 vCPU-minutes."]}}